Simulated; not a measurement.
{"material": "GaN with Mg on 16.7% of the cation sites and Hf on 16.7% of the cation sites, as a (0001) film at +2% biaxial strain", "series": ["GaN with 8 Mg on cation sites and 8 X on cation sites, in a cell of 48 formula units, as a film at +2% strain: the element X changes", "GaN with n Mg on cation sites and n Hf on cation sites, in a cell of 48 formula units, as a film at +2% strain: the number n changes", "GaN with 8 Mg on cation sites and 8 Hf on cation sites, in a cell of 48 formula units, as a film: the strain changes", "GaN with 8 X on cation sites and 8 Hf on cation sites, in a cell of 48 formula units, as a film at +2% strain: the element X changes"], "method": "Plane-wave PAW DFT in our DFT code, with static nuclei, in a neutral periodic cell of 48 formula units, Ga32Mg8Hf8N48. Structures were searched with the learned potential PET-MAD, which also proposed the steps, and relaxed on r²SCAN+rVV10's forces at the k-point (¼, ¼, ¼). Values in r²SCAN, PBEsol and LDA are each relaxed again in that functional, on its own lattice, and HSE06's are single points on the r²SCAN+rVV10 structures. Energies, gaps and charges are taken on four k-points that include Γ, after a search for lower electronic states, which also tries spin in the main method, and in the others if the gap is narrow. A gap is between the last filled and the first empty level there, a defect's included. The smooth cutoff is centred at 570 eV, or 510 eV in HSE06. The film is a bulk cell with no surfaces, whose plane is held at this strain from the same composition's stress-free wurtzite phase (positive is tensile). Its height is free. The cations are in one fixed quasi-random arrangement. Coordinations are Hoppe's effective ones, with their weighted bond lengths. The layered structure is the wurtzite's own cell, relaxed with each column's mean buckling held at zero, so it needn't be a minimum. Two cells' levels are lined up by the mean electrostatic potential at their N atoms. There is no vibrational, surface or interface energy.", "known_errors": ["The checks against measurements give mean differences, for r²SCAN+rVV10 unless another method is named. Our marks were set beforehand. A value's is in brackets, and changes between compositions or stresses have to be within 50% of their size, with 80% going the right way.", "The lattice constant a, against AlScN and GaScN films: 0.8% off on 13 values (mark 1%); the changes are 31% off; 9 of 9 go the right way. This met our marks.", "The ratio c/a, against AlScN, AlBN, GaScN and ZnMgO films: 0.9% off on 20 values (mark 1.5%); the changes are 33% off; 12 of 12 go the right way. This met our marks.", "The HSE06 gap, against AlScN, AlBN, AlYN and ZnMgO films: 12% off on 13 values (mark 10%); the changes are 39% off; 7 of 8 go the right way. This missed our marks.", "The dopant's share past which rock salt is lower than wurtzite, against where it first appears in films: 33% off on 4 values (mark 25%). This missed our marks. It's 49% against 35 to 40% in AlScN, 37% against 58% in ZnMgO, and 19% against 30% in AlCrN.", "Other dopants weren't checked, nor the effects of vacancies or strain.", "VASP's r²SCAN+rVV10 differs by 1% on 7 energies (of 339 meV per formula unit on average).", "In undoped crystals, on 33 energies (of 350 meV per formula unit on average), the differences from the RPA are 3% for r²SCAN+rVV10, 5% for r²SCAN, 9% for PBEsol, 6% for LDA and 4% for HSE06.", "A doped cell's stress-free phases are searched twice, the second time harder. So a lower form may remain.", "Another quasi-random arrangement of the dopants changed 36 energies between phases by 5% on average, and 27 meV per formula unit at most."], "energy_over_the_wurtzite_phase_meV_per_formula_unit": {"layered hexagonal (held flat)": {"r²SCAN+rVV10": 244.9, "r²SCAN": 251.7, "PBEsol": 230.1, "LDA": 236.9, "HSE06": 257.1, "methods_agree_on_the_sign": "yes"}}, "lowest_of_these": {"r²SCAN+rVV10": "wurtzite", "r²SCAN": "wurtzite", "PBEsol": "wurtzite", "LDA": "wurtzite", "HSE06": "wurtzite"}, "changes": {"from": "GaN with Mg on 16.7% of the cation sites and Hf on 16.7% of the cation sites, as a (0001) film at 0% biaxial strain", "the layered hexagonal (held flat) phase's energy over the wurtzite phase's, in meV per formula unit": {"r²SCAN+rVV10": -99.4, "r²SCAN": -94.6, "PBEsol": -95.6, "LDA": -101.5, "HSE06": -95.8, "methods_agree_on_the_sign": "yes"}, "the wurtzite phase's gap, in eV": {"r²SCAN+rVV10": -0.12, "r²SCAN": -0.11, "PBEsol": -0.1, "LDA": -0.09, "HSE06": -0.12, "methods_agree_on_the_sign": "yes"}, "the wurtzite phase's last filled and first empty levels, in eV": {"HSE06": [0.02, -0.1]}}, "phases": {"wurtzite": {"search": "PET-MAD relaxed 17 starts, of which 17 kept this phase, and r²SCAN+rVV10 refined 1.", "r²SCAN+rVV10": {"a_A": 3.344, "c_A": 5.111, "c_over_a": 1.528, "mean_u": 0.3916, "least_and_most_buckling_of_a_column_A": [0.39, 0.64], "volume_per_cation_site_A3": 24.74, "by_element": {"Ga": {"coordination": 3.9, "bond_A": 1.97, "bader_charge_e": 1.64}, "Mg": {"coordination": 4.0, "bond_A": 2.085, "bader_charge_e": 1.7}, "Hf": {"coordination": 4.0, "bond_A": 2.058, "bader_charge_e": 2.34}, "N": {"coordination": 3.9, "bond_A": 2.001, "bader_charge_e": -1.77}}, "mean_stress_in_the_plane_GPa": 5.9}, "r²SCAN": {"a_A": 3.35, "c_A": 5.129}, "PBEsol": {"a_A": 3.348, "c_A": 5.119}, "LDA": {"a_A": 3.317, "c_A": 5.069}, "gap_eV": {"r²SCAN+rVV10": 1.98, "r²SCAN": 1.99, "PBEsol": 1.53, "LDA": 1.72, "HSE06": 2.78}}, "layered hexagonal (held flat)": {"r²SCAN+rVV10": {"a_A": 3.344, "c_A": 4.727, "c_over_a": 1.414, "mean_u": 0.5, "least_and_most_buckling_of_a_column_A": [0.0, 0.0], "volume_per_cation_site_A3": 22.88, "by_element": {"Ga": {"coordination": 3.4, "bond_A": 1.917, "bader_charge_e": 1.68}, "Mg": {"coordination": 3.9, "bond_A": 2.049, "bader_charge_e": 1.7}, "Hf": {"coordination": 4.3, "bond_A": 2.059, "bader_charge_e": 2.35}, "N": {"coordination": 3.6, "bond_A": 1.958, "bader_charge_e": -1.8}}, "mean_stress_in_the_plane_GPa": -9.7}, "r²SCAN": {"a_A": 3.35, "c_A": 4.757}, "PBEsol": {"a_A": 3.348, "c_A": 4.733}, "LDA": {"a_A": 3.317, "c_A": 4.685}, "gap_eV": {"r²SCAN+rVV10": 1.9, "r²SCAN": 1.87, "PBEsol": 1.44, "LDA": 1.55, "HSE06": 2.65}, "last_filled_and_first_empty_levels'_shifts_from_the_wurtzite_phase_eV": {"HSE06": [0.5, 0.37]}}}, "r²SCAN+rVV10_structure_of_the_wurtzite_phase": {"cell_A": [[10.031, 0.0, 0.0], [0.0, 11.583, 0.0], [0.0, 0.0, 10.221]], "fractional_positions": {"Ga": "0.9941 0.0060 0.9987; 0.1683 0.2409 0.0028; 0.0034 0.1614 0.2516; 0.9947 0.0043 0.5035; 0.1627 0.2493 0.5038; 0.9998 0.1700 0.7507; 0.1698 0.4103 0.7489; 0.9943 0.6718 0.2547; 0.1631 0.9289 0.2523; 0.9973 0.4954 0.5118; 0.9911 0.6684 0.7465; 0.1675 0.9304 0.7516; 0.3293 0.1654 0.2569; 0.5030 0.4047 0.2560; 0.5042 0.2438 0.5116; 0.3376 0.4953 0.0051; 0.5061 0.7544 0.9925; 0.5034 0.9271 0.2556; 0.5121 0.7585 0.5088; 0.4976 0.9150 0.7527; 0.8324 0.2397 0.9977; 0.6664 0.1578 0.2548; 0.6685 0.9975 0.5044; 0.8326 0.2436 0.5049; 0.6687 0.1625 0.7480; 0.8268 0.4118 0.7493; 0.6586 0.5000 0.9935; 0.8335 0.9233 0.2530; 0.6722 0.5002 0.5093; 0.8303 0.7554 0.5054; 0.6699 0.6681 0.7544; 0.8359 0.9230 0.7554", "Mg": "0.1657 0.4083 0.2460; 0.3362 0.0014 0.9993; 0.3366 0.0035 0.4958; 0.3319 0.1616 0.7424; 0.5025 0.4163 0.7435; 0.3405 0.6644 0.7569; 0.6687 0.9954 0.9957; 0.8295 0.7596 0.9943", "Hf": "0.9985 0.4967 0.9844; 0.1590 0.7594 0.9856; 0.1636 0.7558 0.5077; 0.5000 0.2492 0.9900; 0.3344 0.6702 0.2297; 0.3322 0.4955 0.4928; 0.8346 0.4099 0.2469; 0.6707 0.6689 0.2428", "N": "0.9976 0.0015 0.1928; 0.1637 0.2386 0.1925; 0.9970 0.1670 0.4426; 0.1547 0.4165 0.4478; 0.9996 0.0060 0.6924; 0.1557 0.2531 0.6920; 0.9996 0.1716 0.9425; 0.1760 0.4126 0.9473; 0.9949 0.5091 0.1862; 0.1548 0.7566 0.1935; 0.9938 0.6623 0.4488; 0.1515 0.9190 0.4420; 0.9969 0.4986 0.7068; 0.1583 0.7537 0.7084; 0.9948 0.6652 0.9376; 0.1566 0.9277 0.9428; 0.3336 0.0001 0.2082; 0.5027 0.2451 0.1963; 0.3330 0.1822 0.4463; 0.5138 0.4127 0.4476; 0.3338 0.9877 0.6943; 0.5110 0.2445 0.6986; 0.3291 0.1720 0.9458; 0.4973 0.4231 0.9482; 0.3449 0.4948 0.2048; 0.5049 0.7605 0.1924; 0.3373 0.6731 0.4373; 0.5124 0.9127 0.4434; 0.3232 0.4971 0.6871; 0.5113 0.7486 0.6944; 0.3342 0.6641 0.9735; 0.4997 0.9077 0.9405; 0.6684 0.9997 0.1994; 0.8335 0.2397 0.1924; 0.6689 0.1644 0.4455; 0.8347 0.4148 0.4474; 0.6694 0.9983 0.6944; 0.8336 0.2498 0.6940; 0.6735 0.1679 0.9389; 0.8219 0.4099 0.9485; 0.6623 0.4929 0.1923; 0.8389 0.7568 0.2008; 0.6706 0.6649 0.4437; 0.8348 0.9172 0.4458; 0.6780 0.5063 0.6957; 0.8328 0.7535 0.6956; 0.6621 0.6613 0.9501; 0.8438 0.9240 0.9398"}}, "run_times": ["one phase's search with PET-MAD, and its r²SCAN+rVV10 relaxations in our DFT code, 2 runs (96 atoms): 219 to 232 s each on 8 vCPUs (AMD EPYC).", "one phase's r²SCAN+rVV10 relaxations in our DFT code as a clamped film, with starts and steps from PET-MAD (96 atoms): 172 s on 8 vCPUs (Intel Xeon).", "one route's r²SCAN+rVV10 relaxations and elastic bands in our DFT code, with starts and steps from PET-MAD (96 atoms): 751 s on 8 vCPUs (AMD EPYC 9755).", "r²SCAN+rVV10 single points in our DFT code, with a search for lower electronic states and Bader charges (96 atoms): 743 s on 8 vCPUs (AMD EPYC 9755).", "the phases, bands and saddle relaxed again in r²SCAN, in our DFT code, with steps from PET-MAD (96 atoms): 679 s on 8 vCPUs (AMD EPYC 9755).", "r²SCAN single points in our DFT code, with a search for lower electronic states (96 atoms): 327 s on 8 vCPUs (AMD EPYC 9755).", "the phases, bands and saddle relaxed again in PBEsol, in our DFT code, with steps from PET-MAD (96 atoms): 637 s on 8 vCPUs (AMD EPYC 9755).", "PBEsol single points in our DFT code, with a search for lower electronic states (96 atoms): 82 s on 8 vCPUs (AMD EPYC 9755).", "the phases, bands and saddle relaxed again in LDA, in our DFT code, with steps from PET-MAD (96 atoms): 450 s on 8 vCPUs (AMD EPYC 9755).", "LDA single points in our DFT code, with a search for lower electronic states (96 atoms): 83 s on 8 vCPUs (AMD EPYC 9755).", "HSE06 single points in our DFT code, with a search for lower electronic states (96 atoms): 35 s on one H100."]}